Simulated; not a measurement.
{"formula": "PdGe", "space_group": "Pnma", "property": "relaxed structure and ground state", "method": {"name": "revPBE", "program": "dft", "in_general": "The crystal is relaxed with density functional theory in a plane-wave PAW code, using revPBE, a GGA functional, with spin. DFT starts from a learned potential's guess (PET-MAD or PET-OMat) where that lies near the starting structure, and from the starting structure too where the guess goes far. A few collinear magnetic orders are tried wherever a moment survives, and the relaxation keeps the starting symmetry unless such an order lowers it. All this is at 0 K, for perfectly ordered crystals, without zero-point energy, spin–orbit coupling, a Hubbard U or long-range dispersion forces."}, "structure": {"cell": {"a": 5.896, "b": 3.583, "c": 6.392}, "sites": [["Pd", "4c", 0.0034, 0.25, 0.191], ["Ge", "4c", 0.1865, 0.25, 0.577]], "relaxed_in": "revPBE", "starting_structure": "a measured one from the Crystallography Open Database", "before_relaxation": {"space_group": "Pnma", "cell": {"a": 5.782, "b": 3.481, "c": 6.259}, "sites": [["Pd", "4c", 0.005, 0.25, 0.188], ["Ge", "4c", 0.19, 0.25, 0.575]]}}, "values": {"volume_Å3_per_atom": 16.88, "density_g_per_cm3": 8.81, "formation_energy_eV_per_atom": -0.434, "band_gap_eV": 0.0, "magnetic_order": "none"}, "measured": ["Measured at an unlisted temperature: a = 5.782 Å, b = 3.481 Å and c = 6.259 Å (Zeitschrift für Metallkunde 41, 358, 1950; COD 1541126). The relaxed volume is 7.2% larger. In the measured cell, the relaxed fractional coordinates put every atom within 0.03 Å of its measured place."], "notes_on_the_results": {"notes": ["Relaxed PdGe: space group Pnma, 8 atoms in the primitive cell, 16.88 Å³ per atom, 8.81 g/cm³", "Neighbours: Pd has 6 Ge at 2.53 to 2.69 Å and 4 Pd (2 at 3.03 and 2 at 3.04 Å). Ge has 6 Pd at 2.53 to 2.69 Å and 2 Ge at 3.00 Å.", "Formation energy: −0.434 eV per atom, from fcc Pd (space group Fm-3m, ferromagnetic in revPBE, unlike the real metal) and Ge (space group Fd-3m).", "Magnetism: no moments. No lower state came from starting with parallel spins.", "Band gap (revPBE): none, so it is a metal. The density of states at the Fermi level, averaged over about 0.1 eV, is 0.29 per eV per atom."]}, "run_times": {"this_calculation": ["revPBE single point, 5 runs (8 atoms): from 6 s (72 k-points, spin-polarised) to 10 s (660 k-points) on 4 vCPUs (AMD EPYC), summing to 38 s.", "revPBE relaxation (8 atoms, 320 k-points, 5 steps): 17 s on 4 vCPUs (AMD EPYC).", "revPBE single point with band energies (8 atoms, 320 k-points, bands at 282 k-points): 15 s on 4 vCPUs (AMD EPYC).", "Together these used 4.7 vCPU-minutes."]}}